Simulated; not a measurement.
{"formula": "KMnInBr4", "space_group": "P2_1/m", "property": "refractive index and optical absorption", "method": {"name": "r²SCAN+U+rVV10 by independent particles, moved to HSE06's gap, without excitons, local fields, phonons or spin–orbit coupling", "program": "dft", "known_error": "We have no test on magnets, and in our tests on 54 other crystals with direct gaps over 1.2 eV, it missed the refractive index measured below the gap by 3% on average."}, "notes": ["In a magnet one shift for all transitions is crude, and those within an ion's own shell, which colour many such crystals, are missing.", "Spin–orbit coupling, which is left out, may change the gap and this spectrum.", "The onsets share the error of HSE06's gap. We have no test on such magnets, and in our tests on 44 magnetic insulators of 3d metals HSE06 missed the measured gap by 0.7 eV on average.", "The remaining notes are on the crystal's structure and ground state.", "In our tests on five chlorides and bromides, the gap in r²SCAN with a U was up to 1.5 eV too narrow.", "r²SCAN+U+rVV10 can choose the wrong magnetic order, or give one to a crystal that really has none."], "values": {"refractive_index_at_long_wavelengths": 1.92, "electronic_permittivity": 3.69, "refractive_index_at_589_nm": 1.99, "refractive_index_at_589_nm_by_polarisation": {"along b": 1.95, "nearly perpendicular to the bc plane": 1.99, "at 6° from c": 2.02}, "birefringence_at_long_wavelengths": 0.061, "birefringence_at_589_nm": 0.071, "abbe_number": 18, "onset_of_direct_absorption_at_1_per_μm_eV": 4.14, "onset_above_band_gap_eV": 0.14, "onset_of_direct_absorption_at_10_per_μm_eV": 4.31, "direct_absorption_at_589_nm_per_μm": 0, "efficiency_of_an_ideal_solar_cell_0.5_μm_thick_by_direct_absorption_percent": 0.0}, "structure": {"cell": {"a": 7.42, "b": 7.351, "c": 8.907, "beta": 108.17}, "sites": [["K", "2e", 0.2251, 0.25, 0.0557], ["Mn", "2e", 0.7751, 0.25, 0.2026], ["In", "2e", 0.2577, 0.25, 0.5623], ["Br", "2e", 0.5801, 0.25, 0.3847], ["Br", "2e", 0.5879, 0.25, 0.9157], ["Br", "4f", -0.0095, 0.0072, 0.7396]], "relaxed_in": "r²SCAN+U+rVV10 (U = 1.7 eV on Mn)", "starting_structure": "a calculated one from the Alexandria database"}, "ground_state": {"method": "r²SCAN+U+rVV10", "program": "dft", "energy_above_hull_meV_per_atom": 62, "magnetic_order": "antiferromagnetic"}, "notes_on_the_results": {"notes": ["Every transition is moved up by 0.50 eV, which makes the least direct gap 4.13 eV, as in HSE06. The band gap in HSE06 is 4.00 eV, and without phonons nothing is absorbed between the two.", "The transition across r²SCAN+U+rVV10's least direct gap is allowed: its Kane energy 2|p|²/m is 1.15 eV, as a mean over polarisations.", "Some polarisation reaches 1 per μm at 4.13 eV, and at 4.27 eV all of them do, a spread of 0.14 eV. The first polarisation lies at 7° from c and the last at 15° from a, 83° apart.", "Up to 11 eV, the mean ε₂, smoothed by 0.1 eV, has peaks of 5.5 at 6.0 eV and 3.4 at 8.7 eV."]}, "run_times": {"this_property": ["HSE06 single point with band energies (28 atoms, 9 k-points, bands at 9 k-points, spin-polarised): 2.1 min on 32 vCPUs (Intel Xeon).", "PBEsol+U single point (28 atoms, 3 k-points, spin-polarised): 14 s on 4 vCPUs (Intel Xeon).", "HSE06 single point (28 atoms, 9 k-points, spin-polarised): 31 s on 32 vCPUs (Intel Xeon).", "r²SCAN+U+rVV10 single point with independent-particle optics (28 atoms, 45 k-points, 308 bands, k·p interpolation between the k-points, spin-polarised): 7.1 min on 16 vCPUs (Intel Xeon).", "r²SCAN+U+rVV10 single point with independent-particle optics (28 atoms, 45 k-points, 1 k-point for the optics, 95 empty bands, spin-polarised): 4.4 min on 16 vCPUs (Intel Xeon).", "Together these used 4.5 vCPU-hours."]}}